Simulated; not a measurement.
{"material": "Al(111) on Ta-ended TaB₂(0001) (aluminium diboride structure)", "family": "metal films on borides", "design": {"metal": "Al(111)", "substrate": "TaB2(0001):Ta"}, "interface": "Al(111) on Ta-ended TaB₂(0001) (aluminium diboride structure)", "metal_structure": "fcc", "model": "A clean film on a clean face, at 0 K. It is strained to a common cell with at least six of its atoms to a layer, and never to a smaller one or a multiple of that, even where the two lattices match, so it usually meets the face at many different sites. The work of adhesion is the work to part them, or twice the metal's surface energy if that is less. The contact angle follows from it by the Young–Dupré equation.", "method": "r²SCAN+rVV10 with PAW at 450 eV, in the DFT code. The learned potential PET-MAD searched for the face's reconstruction and the film's placing, and DFT relaxed the lowest that it found, with the ceramic's lower half held and the film's outer layers rigid. There is no dipole correction. Each material's crystal and surface energy, and an insulator's band edges, were calculated once beforehand, and aren't among this design's timed runs.", "check_against_measurements": {"summary": "The work of adhesion was compared with published wetting, mostly read at second hand (Samsonov 1973, Passerone 2006 and 2007, and others). Nearly all is of liquid drops, whose works were divided by 0.78, the median ratio of the liquids' measured tensions to the calculated surface energies. On 18 pairs, changes were 1.21 J/m² off, against 1.36 for predicting none. All 18 were calculated to wet fully, though 13 were measured at over 90°, perhaps on oxidised faces. Each value is then twice the metal's surface energy, whatever the substrate. With one disputed pair, Cu on TiB₂, the method is no better than predicting no change. The height is unchecked. Those pairs are all on TiB₂, ZrB₂ and HfB₂, so the other borides are unchecked, as are films of Sb, Bi and compounds.", "properties": {"work of adhesion": {"bar": "missed, with an error in a change of 1.21 J/m² where at most 0.45 was allowed, and 55% of signs right where 80% were needed", "least_change_taken_as_resolved": "1.3 J/m²"}}}, "known_limit": "The work to part is the strained film's, while the metal's surface energy is the unstrained one. The contact angle, the cap on the work of adhesion and any interface energy therefore mix the two, and may be biased where the strain changes the film's area by over 5%, as it does in this cell. The size of that bias wasn't calculated.", "work_of_adhesion_J_per_m2": 2.06, "work_to_part_J_per_m2": 4.02, "work_to_part_before_sides_relax_J_per_m2": 4.28, "work_to_part_by_PET_MAD_J_per_m2": 3.43, "given_back_as_sides_relax_J_per_m2": {"film": 0.17, "ceramic": 0.1}, "contact_angle_degrees": 0, "metal_surface_energy_J_per_m2": 1.03, "ceramic_surface_energy_mean_of_both_faces_J_per_m2": 2.98, "first_layer_above_highest_ceramic_atom_angstrom": 2.29, "first_layer_to_nearest_ceramic_atom": {"Al–B": {"least_angstrom": 3.84, "mean_angstrom": 4.06, "film_atoms": 9, "film_atoms_near_the_least": 8, "near_means_within_angstrom": 0.35}, "Al–Ta": {"least_angstrom": 2.67, "mean_angstrom": 2.72, "film_atoms": 9, "film_atoms_near_the_least": 9, "near_means_within_angstrom": 0.35}}, "in_the_top_angstrom_of_a_cell_of_the_bare_face": "1 Ta", "area_angstrom2": 57.7, "film_principal_strains": [-0.0351, -0.0351], "angle_as_laid_between_film_shortest_in_plane_bond_and_face_shortest_repeat_degrees": 19.1, "k_mesh": [4, 4, 1], "structure_relaxed_by_PET_MAD": {"cell_angstrom": [[-6.172, -5.346, 0.0], [1.543, -8.018, 0.0], [0.0, 0.0, 28.591]], "elements": ["B", "B", "B", "B", "B", "B", "B", "B", "B", "B", "B", "B", "B", "B", "Ta", "Ta", "Ta", "Ta", "Ta", "Ta", "Ta", "B", "B", "B", "B", "B", "B", "B", "B", "B", "B", "B", "B", "B", "B", "Ta", "Ta", "Ta", "Ta", "Ta", "Ta", "Ta", "B", "B", "B", "B", "B", "B", "B", "B", "B", "B", "B", "B", "B", "B", "Ta", "Ta", "Ta", "Ta", "Ta", "Ta", "Ta", "Al", "Al", "Al", "Al", "Al", "Al", "Al", "Al", "Al", "Al", "Al", "Al", "Al", "Al", "Al", "Al", "Al", "Al", "Al", "Al", "Al", "Al", "Al", "Al", "Al", "Al", "Al", "Al", "Al", "Al", "Al", "Al", "Al", "Al", "Al", "Al"], "positions_angstrom": [[-3.087, -8.909, 5.5], [-4.63, -6.236, 5.5], [-1.544, -6.236, 5.5], [-3.087, -3.564, 5.5], [-0.0, -3.564, 5.5], [-0.0, -8.909, 5.5], [-4.63, -11.582, 5.5], [-1.543, -9.8, 5.5], [-3.086, -7.128, 5.5], [0.0, -7.128, 5.5], [-1.543, -4.455, 5.5], [-4.629, -9.8, 5.5], [0.0, -1.782, 5.5], [-4.629, -4.455, 5.5], [-3.086, -10.691, 7.149], [-4.629, -8.018, 7.149], [-1.543, -8.018, 7.149], [-3.086, -5.346, 7.149], [0.0, -5.346, 7.149], [-1.543, -2.673, 7.149], [-0.0, -0.0, 7.149], [-3.086, -8.909, 8.772], [-4.629, -6.236, 8.772], [-1.543, -6.236, 8.772], [-3.086, -3.564, 8.772], [0.0, -3.564, 8.772], [0.0, -8.909, 8.772], [-4.629, -11.582, 8.772], [-1.543, -9.8, 8.772], [-3.086, -7.127, 8.772], [-0.0, -7.127, 8.772], [-1.543, -4.455, 8.772], [-4.629, -9.8, 8.772], [-0.0, -1.782, 8.772], [-4.629, -4.455, 8.772], [-3.08, -10.685, 10.415], [-4.622, -8.021, 10.414], [-1.542, -8.018, 10.415], [-3.083, -5.354, 10.415], [-0.005, -5.35, 10.414], [-1.544, -2.666, 10.414], [-0.008, 0.002, 10.415], [-3.07, -8.911, 12.104], [-4.636, -6.246, 12.08], [-1.554, -6.248, 12.106], [-3.075, -3.563, 12.08], [0.0, -3.563, 12.048], [-0.006, -8.893, 12.105], [-4.635, -11.57, 12.08], [-1.531, -9.786, 12.104], [-3.082, -7.143, 12.104], [-0.018, -7.121, 12.105], [-1.552, -4.454, 12.084], [-4.624, -9.805, 12.083], [0.004, -1.772, 12.084], [-4.63, -4.453, 12.045], [-3.042, -10.731, 13.642], [-4.647, -8.07, 13.653], [-1.542, -8.019, 13.766], [-3.145, -5.362, 13.643], [-0.036, -5.301, 13.653], [-1.488, -2.663, 13.653], [1.557, -7.957, 13.642], [-6.484, -18.752, 15.956], [-7.429, -15.992, 15.97], [-6.185, -21.375, 16.492], [-4.633, -16.921, 15.916], [-5.312, -14.404, 15.953], [-4.053, -19.808, 15.975], [-8.603, -20.318, 15.968], [-9.27, -17.815, 15.88], [-8.295, -22.954, 15.953], [-7.234, -20.144, 18.507], [-7.722, -17.501, 18.304], [-6.726, -22.906, 18.503], [-5.155, -18.398, 18.383], [-5.656, -15.74, 18.386], [-4.586, -21.088, 18.503], [-9.278, -21.98, 18.387], [-9.769, -19.311, 18.306], [-8.769, -24.652, 18.311], [-7.725, -21.675, 20.788], [-8.239, -19.002, 20.788], [-8.754, -16.329, 20.788], [-5.668, -19.893, 20.788], [-6.182, -17.22, 20.788], [-6.696, -14.547, 20.788], [-3.61, -18.111, 20.788], [-4.124, -15.438, 20.788], [-4.639, -12.765, 20.788], [-6.696, -18.705, 23.091], [-7.211, -16.032, 23.091], [-6.182, -21.378, 23.091], [-4.639, -16.923, 23.091], [-5.153, -14.25, 23.091], [-4.124, -19.596, 23.091], [-8.754, -20.487, 23.091], [-9.268, -17.814, 23.091], [-8.239, -23.159, 23.091]]}, "structure_relaxed_by_DFT": {"cell_angstrom": [[-6.172, -5.346, 0.0], [1.543, -8.018, 0.0], [0.0, 0.0, 28.591]], "elements": ["B", "B", "B", "B", "B", "B", "B", "B", "B", "B", "B", "B", "B", "B", "Ta", "Ta", "Ta", "Ta", "Ta", "Ta", "Ta", "B", "B", "B", "B", "B", "B", "B", "B", "B", "B", "B", "B", "B", "B", "Ta", "Ta", "Ta", "Ta", "Ta", "Ta", "Ta", "B", "B", "B", "B", "B", "B", "B", "B", "B", "B", "B", "B", "B", "B", "Ta", "Ta", "Ta", "Ta", "Ta", "Ta", "Ta", "Al", "Al", "Al", "Al", "Al", "Al", "Al", "Al", "Al", "Al", "Al", "Al", "Al", "Al", "Al", "Al", "Al", "Al", "Al", "Al", "Al", "Al", "Al", "Al", "Al", "Al", "Al", "Al", "Al", "Al", "Al", "Al", "Al", "Al", "Al", "Al"], "positions_angstrom": [[-3.087, -8.909, 5.5], [-4.63, -6.236, 5.5], [-1.544, -6.236, 5.5], [-3.087, -3.564, 5.5], [-0.0, -3.564, 5.5], [-0.0, -8.909, 5.5], [-4.63, -11.582, 5.5], [-1.543, -9.8, 5.5], [-3.086, -7.128, 5.5], [0.0, -7.128, 5.5], [-1.543, -4.455, 5.5], [-4.629, -9.8, 5.5], [0.0, -1.782, 5.5], [-4.629, -4.455, 5.5], [-3.086, -10.691, 7.149], [-4.629, -8.018, 7.149], [-1.543, -8.018, 7.149], [-3.086, -5.346, 7.149], [0.0, -5.346, 7.149], [-1.543, -2.673, 7.149], [0.0, -0.0, 7.149], [-3.086, -8.909, 8.772], [-4.629, -6.236, 8.772], [-1.543, -6.236, 8.772], [-3.086, -3.564, 8.772], [0.0, -3.564, 8.772], [0.0, -8.909, 8.772], [-4.629, -11.582, 8.772], [-1.543, -9.8, 8.772], [-3.086, -7.127, 8.772], [0.0, -7.127, 8.772], [-1.543, -4.455, 8.772], [-4.629, -9.8, 8.772], [0.0, -1.782, 8.772], [-4.629, -4.455, 8.772], [-3.087, -10.692, 10.409], [-4.629, -8.018, 10.412], [-1.544, -8.018, 10.406], [-3.086, -5.345, 10.408], [-0.0, -5.345, 10.411], [-1.544, -2.672, 10.411], [0.0, 0.0, 10.409], [-3.075, -8.909, 12.089], [-4.632, -6.242, 12.079], [-1.55, -6.246, 12.089], [-3.08, -3.561, 12.08], [-0.001, -3.563, 12.054], [-0.006, -8.898, 12.089], [-4.634, -11.576, 12.08], [-1.536, -9.791, 12.088], [-3.082, -7.138, 12.09], [-0.011, -7.126, 12.089], [-1.548, -4.457, 12.082], [-4.625, -9.804, 12.082], [0.0, -1.776, 12.082], [-4.63, -4.454, 12.05], [-3.047, -10.718, 13.633], [-4.636, -8.062, 13.642], [-1.542, -8.018, 13.739], [-3.132, -5.365, 13.632], [-0.036, -5.318, 13.643], [-1.502, -2.655, 13.641], [1.549, -7.969, 13.633], [-6.521, -18.711, 15.994], [-7.399, -15.996, 15.993], [-6.179, -21.377, 16.445], [-4.634, -16.924, 15.914], [-5.24, -14.395, 15.996], [-4.05, -19.778, 15.999], [-8.622, -20.337, 15.994], [-9.261, -17.816, 15.891], [-8.316, -23.011, 15.997], [-7.223, -20.155, 18.502], [-7.716, -17.497, 18.354], [-6.71, -22.893, 18.501], [-5.157, -18.395, 18.423], [-5.652, -15.731, 18.426], [-4.598, -21.075, 18.499], [-9.269, -21.978, 18.427], [-9.764, -19.304, 18.355], [-8.766, -24.645, 18.346], [-7.722, -21.676, 20.832], [-8.237, -19.003, 20.832], [-8.751, -16.33, 20.832], [-5.665, -19.894, 20.832], [-6.179, -17.221, 20.832], [-6.694, -14.548, 20.832], [-3.607, -18.112, 20.832], [-4.122, -15.439, 20.832], [-4.636, -12.766, 20.832], [-6.694, -18.706, 23.135], [-7.208, -16.033, 23.135], [-6.179, -21.379, 23.135], [-4.636, -16.924, 23.135], [-5.15, -14.251, 23.135], [-4.122, -19.597, 23.135], [-8.751, -20.488, 23.135], [-9.266, -17.815, 23.135], [-8.237, -23.16, 23.135]]}, "work_of_adhesion_is_capped": "The calculated work to part is larger than the metal's own work of cohesion, so the work of adhesion is the latter. The work to part is the interface's, and a margin of under about 0.1 J/m² doesn't settle which would break first.", "run_times": ["search of a film's placings with PET-MAD (99 atoms): 57 s on 16 vCPUs (Intel Xeon).", "r²SCAN+rVV10 relaxation of a slab, 5 runs (36 to 99 atoms): 40 to 219 s each on 16 vCPUs (AMD EPYC, Intel Xeon)."]}